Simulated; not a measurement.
{"formula": "K2TiF6", "space_group": "P6_3mc", "property": "band gap under pressure", "method": {"name": "r²SCAN, from cells of slightly less and more volume with the shape and atoms relaxed, at 0 K", "program": "dft", "known_error": "In our tests of r²SCAN on nine mostly stiff crystals without moments, the gap's dE/d ln V was on average 1.0 eV from the measured one and its dE/dP 7 meV per GPa, though a soft crystal's error per GPa can be many times that."}, "notes": ["The remaining notes are on the crystal's structure and ground state.", "The gap of a halide in r²SCAN is typically 25 to 35% too narrow, by our tests."], "caution": "Some of these results are doubtful; see the notes after them.", "values": {"gap_slope_with_pressure_meV_per_GPa": -0.1, "gap_slope_with_log_volume_eV": 0.0, "least_direct_gap_slope_with_log_volume_eV": 0.0, "hydrostatic_bulk_modulus_GPa": 27.5}, "structure": {"cell": {"a": 5.784, "c": 9.248}, "sites": [["K", "2a", 0, 0, 0], ["K", "2b", "1/3", "2/3", 0.2263], ["Ti", "2b", "1/3", "2/3", 0.8389], ["F", "6c", 0.1758, 0.8242, 0.731], ["F", "6c", 0.4837, 0.5163, 0.9595]], "relaxed_in": "r²SCAN", "starting_structure": "a calculated one from the Materials Cloud three-dimensional crystals database, as copied in the data set Massive Atomic Diversity"}, "ground_state": {"method": "r²SCAN", "program": "dft", "energy_above_hull_meV_per_atom": 11, "band_gap_eV": 5.54, "magnetic_order": "none"}, "notes_on_the_results": {"notes": ["With 2% less and more volume (steps of 0.02 in ln V), and the shape and atoms relaxed, the pressure changes by +0.58 and −0.52 GPa, which is a bulk modulus of 27.5 GPa. Each 1% of volume changes a by 0.31% and c by 0.38%.", "The r²SCAN gap changes by 0 meV when squeezed and by 0 meV when stretched, so dE/d ln V is 0.00 eV and dE/dP is −0.1 meV per GPa.", "The gap stays direct, so the least direct gap has nearly the same slope.", "A slope of under 1 eV in the volume is within the method's error, so even its sign is unsure.", "The remaining notes are on the crystal's structure and ground state.", "The crystal lies 11 meV per atom above another structure of this formula, a measured one (COD 2310962) in space group P-3m1."]}, "run_times": {"this_property": ["r²SCAN relaxation in a fixed cell, 5 runs (18 atoms, 196 k-points): from 8 s (1 step) to 17 s (4 steps) on 16 vCPUs (AMD EPYC), summing to 66 s.", "r²SCAN single point with band energies, 3 runs (18 atoms, 48 k-points, bands at 30 k-points): 14 to 18 s each on 4 vCPUs (AMD EPYC), summing to 48 s.", "Together these used 21 vCPU-minutes."]}}